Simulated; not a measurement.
{"formula": "ZrFeP", "space_group": "P4/nmm", "property": "plasma frequency and Fermi velocity", "method": {"name": "r²SCAN", "program": "The DFT code and BoltzTraP2 26.3.1", "known_error": "In our tests on 28 metals, its plasma frequencies missed the measured ones by 13% in the median and were mostly too high, most of all in the magnets Fe and FeSn, at 1.7 and 2.6 times the measured."}, "notes": ["BoltzTraP2 interpolated the bands from 128 irreducible k-points. The sums over the Fermi surface are at 300 K, without spin–orbit coupling. The plasma frequency is Drude's, unscreened. All electrons are taken to have one mean free path λ, which isn't calculated. Correlations that make electrons heavier are left out.", "These are the figures of the magnetic order that is given, and can change much with that order.", "The remaining notes are on the crystal's structure and ground state.", "r²SCAN puts the magnetic metals Cr, Fe and Co too low in energy beside many of their compounds, so one that has been made can seem unstable, most of all where that element is among its competing phases.", "In square sheets of Fe in tetrahedra, r²SCAN gives moments that are too large, and often a gap. Real crystals with such sheets are mostly metals, with smaller moments or, as in FeSe and LiFeAs, no magnetic order.", "r²SCAN can give a metal moments that are too large, or that the real one lacks, and can choose the wrong order."], "values": {"plasma_frequency_eV": 2.25, "rms_fermi_velocity_1e5_m_per_s": 3.14, "resistivity_times_mean_free_path_1e-16_ohm_m2": 33.2, "lowest_plasma_frequency_eV": 2.0, "highest_plasma_frequency_eV": 2.36, "resistivity_times_mean_free_path_along_best_axis_1e-16_ohm_m2": 29.8, "resistivity_times_mean_free_path_along_worst_axis_1e-16_ohm_m2": 43.3}, "structure": {"origin_choice": 2, "cell": {"a": 3.622, "c": 6.759}, "sites": [["Zr", "2c", 0.25, 0.25, 0.3532], ["Fe", "2a", 0.75, 0.25, 0], ["P", "2c", 0.25, 0.25, 0.7614]], "relaxed_in": "r²SCAN", "starting_structure": "a calculated one from the Alexandria database"}, "ground_state": {"method": "r²SCAN", "program": "dft", "energy_above_hull_meV_per_atom": 8, "magnetic_order": "antiferromagnetic"}, "notes_on_the_results": {"notes": ["The plasma frequency is 2.36 eV in the ab plane and 2.00 along c, with a root mean square of 2.25. On their own k-mesh, these sums have 0.29 states per eV and atom at the Fermi level.", "The resistivity times λ is 29.8 × 10⁻¹⁶ Ω m² in the ab plane and 43.3 along c, with a harmonic mean of 33.2."]}, "run_times": {"this_property": ["r²SCAN single point with band energies, 3 runs (12 atoms, 484 k-points, spin-polarised): from 20 s (bands at 57 k-points) to 50 s (bands at 320 k-points) on 16 vCPUs (Intel Xeon), summing to 1.8 min.", "BoltzTraP2, band interpolation and Boltzmann transport, 2 runs (12 atoms, 16 bands): 4 s (128 irreducible k-points) and 5 s (57 irreducible k-points) on 4 vCPUs (AMD EPYC).", "Together these used 30 vCPU-minutes."]}}